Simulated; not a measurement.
{"formula": "Ba3CaNb2O9", "space_group": "P-3m1", "property": "effective masses", "method": {"name": "r²SCAN without spin–orbit coupling or phonons, as the bare bands' conductivity masses, averaged over each edge's carriers at 300 K", "program": "The DFT code and BoltzTraP2 26.3.1", "known_error": "In our tests against HSE06 with spin–orbit coupling, r²SCAN's mean masses were 8% off for the electrons of 12 semiconductors and 13% off for the holes of nine, which were mostly too light."}, "notes": ["A carrier's mass is the harmonic mean over directions.", "The distance to the next band is the least at one k-point, among the states within 0.1 eV of the edge.", "The remaining notes are on the crystal's structure and ground state.", "In a wide-gap oxide of Ti, V, Nb, Ta, Mo or W, the gap in r²SCAN is typically 0 to 15% below the measured edge of absorption, by our tests."], "values": {"electron_mass_mₑ": 1.0, "electron_masses_by_direction_mₑ": {"in the ab plane": 0.91, "along c": 1.2}, "electron_density_of_states_mass_mₑ": 1.1, "effective_density_of_conduction_states_at_300_K_per_cm3": 2.9e+19, "conduction_bottom_at": "Γ", "distance_to_the_next_conduction_band_eV": 0.08, "hole_mass_mₑ": 2.5, "hole_masses_by_direction_mₑ": {"in the ab plane": 2.3, "along c": 2.7}, "hole_density_of_states_mass_mₑ": 6.8, "effective_density_of_valence_states_at_300_K_per_cm3": 4.4e+20, "valence_top_at": "A", "distance_to_the_next_valence_band_eV": 0.0}, "structure": {"cell": {"a": 5.913, "c": 7.303}, "sites": [["Ba", "1a", 0, 0, 0], ["Ba", "2d", "1/3", "2/3", 0.3271], ["Ca", "1b", 0, 0, 0.5], ["Nb", "2d", "1/3", "2/3", 0.8295], ["O", "3e", 0.5, 0, 0], ["O", "6i", 0.177, 0.823, 0.6867]], "relaxed_in": "r²SCAN", "starting_structure": "a calculated one from the Materials Project"}, "ground_state": {"method": "r²SCAN", "program": "dft", "energy_above_hull_meV_per_atom": 0, "magnetic_order": "none"}, "run_times": {"this_property": ["r²SCAN single point with band energies, 3 runs (15 atoms, 4×4×4 k-mesh): from 7 s (bands at 28 k-points) to 11 s (bands at 38 k-points) on 4 vCPUs (AMD EPYC), summing to 25 s.", "r²SCAN single point with band energies, 4 runs (15 atoms, 4×4×4 k-mesh): from 11 s to 16 s (both of those: bands at 320 k-points) on 16 vCPUs (AMD EPYC), summing to 54 s.", "BoltzTraP2, band interpolation and Boltzmann transport (15 atoms, 10 bands, 513 irreducible k-points): 18 s on 4 vCPUs (Intel Xeon).", "Together these used 17 vCPU-minutes."]}}